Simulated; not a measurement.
{"formula": "HfCoRhAl", "space_group": "F-43m", "property": "magnetic ground state among collinear orders", "method": {"name": "r²SCAN", "program": "dft", "known_error": "On metals of V to Ni other than oxides and halides in our tests, it told rightly whether a magnet has a net moment or is an antiferromagnet in 82 of 96, made strong magnets' net moments 14% too large on average, and gave moments to 13 of 22 that have no magnetic order. Its competing phases and elements may have used any of our builds. Put on one zero, their energies agreed within 0.13 meV per atom in nine of ten, but about one magnetic run in fifty ended in another state."}, "notes": ["The moments are spins alone, and a site's is that within a sphere whose radius is about 0.4 of its atom's shortest bond.", "The values with spin–orbit coupling rest on a further run, with no atom moved and the spins started along c. All the others leave it out.", "r²SCAN puts the magnetic metals Cr, Fe and Co too low in energy beside many of their compounds, so one that has been made can seem unstable, most of all where that element is among its competing phases.", "Plain r²SCAN's moments in the antiferromagnetic metals that we tested were about right where the measured ones are large, but 1 to 2 μB too high where those are about 2 μB or less. Plain r²SCAN also gives moments, small or large, to many metals that have no magnetic order."], "caution": "Some of these results are doubtful; see the notes after them.", "structure": {"cell": {"a": 6.166}, "sites": [["Hf", "4a", 0, 0, 0], ["Co", "4c", 0.25, 0.25, 0.25], ["Rh", "4d", 0.75, 0.75, 0.75], ["Al", "4b", 0.5, 0.5, 0.5]], "relaxed_in": "r²SCAN", "starting_structure": "a calculated one from the Open Quantum Materials Database"}, "values": {"magnetic_order": "antiferromagnetic", "kind_of_order_is_decided_in_this_method": true, "net_moment_μB_per_formula_unit": 0.0, "site_moments_μB": {"Co": [1.37, -1.37], "Rh": [0.12, -0.12]}, "with_spin_orbit": {"sizes_of_spin_moments_μB": {"Co": 1.37}}, "without_it_on_the_same_k_points": {"sizes_of_spin_moments_μB": {"Co": 1.37}}, "list_of_orders": [{"order": "the ground state's order (spins opposed in 2/3 of the Co–Co pairs at 4.36 Å and none at 6.17 Å)", "energy_meV_per_magnetic_atom": -34}, {"order": "parallel spins", "energy_meV_per_magnetic_atom": 0}, {"order": "spins opposed in 2/3 of the Co–Co pairs at 4.36 Å and 1/3 at 6.17 Å", "energy_meV_per_magnetic_atom": 44}, {"order": "spins opposed in half of the Co–Co pairs at 4.36 Å and all at 6.17 Å", "energy_meV_per_magnetic_atom": 207}]}, "ground_state": {"method": "r²SCAN", "program": "dft", "energy_above_hull_meV_per_atom": 1}, "notes_on_the_results": {"notes": ["By their coarse meshes of k-points, the list's energies can be several meV off.", "Spins are opposed in 2/3 of the Co–Co pairs at 4.36 Å and in none at 6.17 Å. The spins form alternating (100) layers, 3.1 Å apart.", "This is the lowest state found from five collinear starts. The list's distances and energies, per Co, are from rougher runs with fewer k-points, on the structure relaxed from parallel spins. With the full k-points, and relaxed only where that promised a gain, this state lies 37 meV per Co below parallel spins. Relaxing this order promised next to no gain, so its structure is the one to which the parallel start relaxed. The list leaves out the state without moments, which lies at +316."]}}